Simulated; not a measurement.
{"material": "amorphous SiO₂/largely crystalline HfO₂ with an oxide layer of Rb, at 10.9×10¹⁴ cations/cm²", "family": "thinner and thicker dipole layers between amorphous silica and largely crystalline hafnia", "design": {"dopant": "Rb", "codopant": null, "share": 50, "cations": 12}, "added_cations_1e14_per_cm2": {"Rb": 10.88}, "method": "Learned potentials made this structure. NEP89 quenched the two films, and PET-MAD relaxed them, and then, with every mass set to 25 u, melted the middle of the stack at 5000 K, held it at 3200 K for 4.5 ps, cooled it to 1400 K in 9 ps and then to 100 K, and relaxed it. r²SCAN at 500 eV (PAW, Γ point, dipole correction) then relaxed it for up to 12 steps, towards 0.12 eV/Å. Atoms tagged 0 stayed where the potentials put them, and those tagged 2 moved as one body. The undoped stacks' and crystalline oxides' values were calculated beforehand in the DFT code, with the same PAW files. A threshold shift is the vacuum step of a blank, which is the same stack with a layer of HfO₂, less this stack's. The blank's layer has as many cations as this one. What HSE06 adds to the blank is taken from a blank with eight. No cell was tested for whether bonds still join the silica to the hafnia.", "check_against_measurements": "At this dose the method failed its check. With La, Al and Y, mean shifts from the blank were 0.37 V off, where predicting no shift gives 0.29, though the three came out in the measured order. From the stack with no layer, which wasn't the check's zero, they were 0.20 V off. The measured values were interpolated or scaled from other doses, and the other elements and quantities are unchecked at this one. No measured shift was compared for Rb.", "limits": "There is no silicon channel, gate metal or fixed charge, and the layer was put at the interface by hand. The potentials have no explicit long-range electrostatics. PET-MAD's energies favour large dipoles more than r²SCAN's do, so it probably exaggerates differences between layers. The slab's free faces can set its gap. The melt's height is fixed by an assumed volume for each oxide, which the added thickness mostly repeats.", "note": "This is one small glass. Its step scatters from glass to glass by 0.6 to 1.2 V, depending on the layer, so only the mean of many is a prediction. A state's shares are as the DFT code divides it among the atoms, and another division would give other shares.", "zero_of_the_shifts": "The blank only adds HfO₂ to HfO₂, which should shift nothing, yet its vacuum step lies 0.41 ± 0.05 V from that of the stack with no layer, for an unknown cause. So the zero of these shifts is unsure by about that much, and those from the blank were mostly more negative than the measured ones.", "threshold_shift_of_all_cells_V": {"mean": -2.973, "standard_error": 0.124, "cells": 98, "mean_from_the_stack_with_no_layer": -2.576}, "r2SCAN": {"vacuum_step_hafnia_less_silica_eV": 0.203, "slab_gap_eV": 2.924, "highest_filled_state_shares": {"O": 0.95, "Si": 0.02, "Hf": 0.0, "Rb": 0.03}, "lowest_empty_state_shares": {"O": 0.58, "Si": 0.35, "Hf": 0.0, "Rb": 0.07}, "threshold_shift_V": -1.272, "largest_force_left_eV_per_angstrom": 0.089, "dopants": {"Rb": {"effective_coordination_number": 5.36, "oxygen_bond_angstrom": 2.907, "share_of_its_oxygens_on_Si": 0.78, "share_of_its_oxygens_on_Hf": 0.35}}, "Si_O_Si_bridges": 41, "oxygens_on_one_Si": 14, "O_O_bonds": 0}, "HSE06_on_that_structure": {"vacuum_step_hafnia_less_silica_eV": 0.111, "slab_gap_eV": 3.938}, "structure_from_the_learned_potentials": {"cell_angstrom": [10.5, 10.5, 31.0], "elements": "O O Si O Si O Si O O O O Si O Si O O Si O O O O O O Si O O O O Si O O O Si Si Si O O Si O O Si O Si O O Si Si O O Si O Si Si O Si Si O O O O O O O O O O O Si O O Si Si O O Hf Hf O O O Hf Hf O O O O Hf Hf O Hf O Hf Hf O O O O O O O Hf Hf O O O O O O O O O Hf Hf O O O Hf Hf O O Hf O Hf O O O O Hf O Hf Hf O Hf Hf O O O O O Hf O Hf O O O Rb Rb Rb O Rb O O O Rb Rb O Rb Rb Rb O Rb Rb Rb", "tags": "000011001110110101010000001100001000010110110011101011110100011001001010111221221112122122212111212211112111122112121222212221112221122212121221111111111111111111", "positions_angstrom": [[2.664, 7.051, 7.552], [5.564, 3.476, 8.023], [6.219, 0.589, 7.053], [2.446, 10.055, 8.963], [5.86, 4.912, 11.014], [6.748, 0.042, 12.906], [6.163, 3.412, 6.522], [1.375, 8.033, 5.519], [4.483, 8.349, 12.235], [6.467, 6.083, 9.955], [1.415, 8.711, 13.737], [8.824, 4.387, 7.341], [4.677, 5.694, 11.841], [6.292, 5.47, 17.537], [7.292, 1.156, 8.165], [2.301, 6.72, 12.04], [5.41, 6.345, 6.029], [3.735, 7.143, 9.893], [6.736, 7.254, 5.72], [9.708, 0.075, 9.23], [0.376, 8.959, 7.77], [8.032, 5.595, 8.02], [9.531, 3.603, 8.581], [0.558, 3.048, 8.603], [3.46, 4.846, 8.601], [6.916, 9.828, 6.318], [6.951, 4.36, 11.976], [7.064, 5.329, 16.174], [0.179, 8.973, 6.172], [4.008, 6.889, 5.335], [3.392, 2.081, 8.623], [5.607, 4.732, 5.705], [2.336, 5.701, 15.391], [7.649, 8.38, 6.511], [3.836, 6.4, 8.479], [9.908, 4.815, 6.2], [5.872, 1.86, 6.056], [9.733, 8.151, 11.217], [5.21, 6.528, 7.628], [0.54, 8.773, 10.396], [1.115, 2.864, 16.188], [7.77, 8.082, 8.121], [3.849, 7.089, 11.58], [8.844, 7.203, 10.207], [9.162, 8.438, 5.873], [3.307, 0.58, 8.001], [7.693, 6.76, 9.116], [8.932, 9.321, 11.995], [10.297, 7.101, 12.307], [0.934, 4.253, 6.094], [2.027, 6.448, 16.849], [4.21, 3.451, 8.887], [8.147, 0.537, 9.445], [7.193, 9.863, 10.151], [0.667, 9.771, 9.112], [7.684, 10.387, 11.685], [0.987, 2.714, 5.473], [4.871, 3.646, 10.38], [1.383, 4.032, 7.624], [1.86, 5.415, 5.461], [4.829, 0.07, 7.749], [1.076, 3.12, 10.088], [0.944, 3.304, 17.814], [2.594, 0.757, 6.546], [7.766, 3.491, 6.541], [4.578, 5.37, 20.114], [0.278, 0.039, 5.666], [2.464, 6.873, 5.932], [8.254, 1.308, 10.922], [0.528, 1.597, 7.854], [1.221, 7.262, 13.194], [1.073, 1.298, 6.325], [4.712, 1.753, 19.956], [3.676, 6.132, 14.697], [6.16, 6.841, 20.513], [2.458, 8.741, 25.244], [0.987, 8.744, 23.851], [3.328, 8.035, 19.487], [8.958, 8.752, 23.644], [2.46, 1.739, 25.244], [6.256, 0.25, 20.321], [8.273, 8.671, 16.495], [10.227, 7.012, 22.008], [1.312, 10.492, 25.665], [2.195, 3.163, 21.211], [2.459, 5.237, 25.242], [10.375, 3.49, 24.128], [9.925, 3.532, 21.952], [7.712, 5.242, 25.228], [3.757, 6.989, 25.614], [5.122, 6.991, 24.138], [3.444, 1.522, 21.568], [3.756, 10.49, 25.619], [7.093, 4.956, 21.036], [1.86, 1.44, 16.169], [2.388, 6.885, 21.842], [8.958, 1.741, 23.646], [2.47, 10.366, 21.162], [0.99, 5.239, 23.845], [5.12, 10.491, 24.141], [9.016, 5.436, 21.497], [4.933, 0.007, 21.976], [10.283, 10.47, 22.03], [7.837, 7.264, 21.437], [3.704, 8.745, 23.658], [6.924, 6.696, 18.504], [4.944, 7.214, 22.026], [4.708, 3.498, 22.006], [9.721, 4.965, 19.71], [6.234, 8.742, 23.845], [5.123, 3.49, 24.138], [9.111, 1.581, 21.485], [7.029, 0.153, 18.457], [6.236, 1.739, 23.852], [6.302, 4.037, 18.389], [10.377, 6.991, 24.127], [3.136, 6.343, 18.516], [9.009, 6.994, 25.596], [6.566, 10.489, 25.663], [7.711, 8.742, 25.23], [8.962, 5.243, 23.643], [3.145, 5.06, 21.548], [1.312, 3.491, 25.665], [9.007, 10.494, 25.607], [3.708, 1.738, 23.658], [7.864, 10.333, 21.415], [7.699, 8.765, 18.275], [6.048, 8.76, 19.892], [7.714, 1.74, 25.234], [10.374, 10.494, 24.131], [3.756, 3.486, 25.614], [3.36, 8.532, 21.492], [5.9, 3.549, 20.3], [6.236, 5.242, 23.844], [6.567, 3.494, 25.659], [1.314, 6.988, 25.66], [2.052, 5.193, 19.716], [9.007, 3.493, 25.599], [9.242, 8.764, 21.457], [3.708, 5.237, 23.658], [0.645, 3.608, 19.747], [0.99, 1.742, 23.849], [6.568, 6.993, 25.658], [7.3, 2.16, 20.64], [9.339, 3.461, 12.449], [0.89, 5.982, 9.652], [3.791, 8.977, 14.852], [4.698, 5.816, 17.437], [10.134, 10.442, 14.839], [10.172, 1.833, 19.855], [9.306, 8.762, 19.448], [10.231, 2.945, 15.401], [2.439, 3.887, 12.444], [5.545, 4.213, 14.309], [1.07, 6.075, 14.34], [9.693, 5.956, 16.772], [4.475, 0.232, 11.234], [7.052, 7.65, 14.091], [2.208, 4.059, 15.622], [8.451, 2.433, 17.521], [4.099, 2.477, 17.274], [1.156, 10.244, 18.618]]}, "structure_after_r2SCAN": {"cell_angstrom": [10.5, 10.5, 31.0], "elements": "O O Si O Si O Si O O O O Si O Si O O Si O O O O O O Si O O O O Si O O O Si Si Si O O Si O O Si O Si O O Si Si O O Si O Si Si O Si Si O O O O O O O O O O O Si O O Si Si O O Hf Hf O O O Hf Hf O O O O Hf Hf O Hf O Hf Hf O O O O O O O Hf Hf O O O O O O O O O Hf Hf O O O Hf Hf O O Hf O Hf O O O O Hf O Hf Hf O Hf Hf O O O O O Hf O Hf O O O Rb Rb Rb O Rb O O O Rb Rb O Rb Rb Rb O Rb Rb Rb", "tags": "000011001110110101010000001100001000010110110011101011110100011001001010111221221112122122212111212211112111122112121222212221112221122212121221111111111111111111", "positions_angstrom": [[2.664, 7.051, 7.552], [5.564, 3.476, 8.023], [6.219, 0.589, 7.053], [2.446, 10.055, 8.963], [5.885, 4.885, 10.984], [6.742, 0.122, 12.888], [6.163, 3.412, 6.522], [1.375, 8.033, 5.519], [4.506, 8.319, 12.215], [6.47, 6.077, 9.934], [1.452, 8.544, 13.775], [8.824, 4.387, 7.341], [4.698, 5.664, 11.783], [6.582, 5.419, 17.101], [7.292, 1.156, 8.165], [2.298, 6.695, 11.92], [5.41, 6.345, 6.029], [3.772, 7.158, 9.874], [6.736, 7.254, 5.72], [9.707, 0.074, 9.208], [0.376, 8.959, 7.77], [8.032, 5.595, 8.02], [9.531, 3.603, 8.581], [0.558, 3.048, 8.603], [3.46, 4.846, 8.601], [6.916, 9.828, 6.318], [6.992, 4.336, 11.923], [7.371, 5.22, 15.747], [0.179, 8.973, 6.172], [4.008, 6.889, 5.335], [3.392, 2.081, 8.623], [5.607, 4.732, 5.705], [2.517, 5.576, 15.123], [7.649, 8.38, 6.511], [3.836, 6.4, 8.479], [9.908, 4.815, 6.2], [5.872, 1.86, 6.056], [9.731, 8.149, 11.223], [5.21, 6.528, 7.628], [0.532, 8.784, 10.402], [1.604, 2.672, 15.898], [7.77, 8.082, 8.121], [3.868, 7.057, 11.565], [8.842, 7.211, 10.204], [9.162, 8.438, 5.873], [3.307, 0.58, 8.001], [7.698, 6.76, 9.116], [8.919, 9.319, 11.99], [10.302, 7.068, 12.274], [0.934, 4.253, 6.094], [2.241, 6.307, 16.57], [4.21, 3.451, 8.887], [8.156, 0.544, 9.447], [7.189, 9.888, 10.157], [0.668, 9.77, 9.114], [7.694, 10.42, 11.686], [0.987, 2.714, 5.473], [4.889, 3.616, 10.366], [1.383, 4.032, 7.624], [1.86, 5.415, 5.461], [4.829, 0.07, 7.749], [1.096, 3.102, 10.074], [1.311, 3.14, 17.479], [2.594, 0.757, 6.546], [7.766, 3.491, 6.541], [4.849, 5.299, 19.65], [0.278, 0.039, 5.666], [2.464, 6.873, 5.932], [8.294, 1.317, 10.913], [0.528, 1.597, 7.854], [1.253, 7.141, 13.131], [1.073, 1.298, 6.325], [4.982, 1.665, 19.505], [3.747, 6.152, 14.338], [6.455, 6.759, 20.072], [2.741, 8.663, 24.796], [1.27, 8.666, 23.402], [3.598, 7.97, 19.051], [9.241, 8.674, 23.195], [2.743, 1.661, 24.795], [6.526, 0.177, 19.902], [8.427, 8.581, 16.06], [10.503, 6.929, 21.549], [1.595, 10.414, 25.216], [2.479, 3.085, 20.834], [2.742, 5.159, 24.793], [10.658, 3.412, 23.68], [10.213, 3.454, 21.5], [7.995, 5.165, 24.78], [4.04, 6.912, 25.166], [5.405, 6.914, 23.69], [3.723, 1.453, 21.132], [4.038, 10.412, 25.171], [7.369, 4.867, 20.558], [2.446, 1.302, 15.892], [2.677, 6.834, 21.422], [9.242, 1.664, 23.198], [2.754, 10.301, 20.726], [1.273, 5.162, 23.397], [5.402, 10.413, 23.692], [9.285, 5.355, 21.049], [5.21, -0.078, 21.53], [10.553, 10.387, 21.577], [8.117, 7.185, 20.995], [3.987, 8.667, 23.21], [7.278, 6.59, 18.086], [5.226, 7.114, 21.574], [5.0, 3.428, 21.551], [10.004, 4.868, 19.271], [6.517, 8.665, 23.396], [5.406, 3.412, 23.69], [9.373, 1.497, 21.043], [7.223, 0.109, 17.988], [6.519, 1.662, 23.403], [6.496, 3.96, 17.906], [10.66, 6.914, 23.678], [3.459, 6.247, 18.156], [9.292, 6.917, 25.148], [6.849, 10.411, 25.214], [7.994, 8.665, 24.782], [9.245, 5.166, 23.195], [3.436, 5.002, 21.133], [1.595, 3.414, 25.216], [9.29, 10.416, 25.158], [3.991, 1.66, 23.209], [8.138, 10.245, 20.965], [7.927, 8.712, 17.853], [6.319, 8.679, 19.434], [7.996, 1.662, 24.786], [10.657, 10.416, 23.683], [4.039, 3.409, 25.166], [3.648, 8.469, 21.066], [6.156, 3.466, 19.832], [6.519, 5.165, 23.396], [6.85, 3.417, 25.211], [1.597, 6.911, 25.211], [2.314, 5.132, 19.354], [9.29, 3.415, 25.151], [9.527, 8.682, 21.007], [3.991, 5.16, 23.209], [0.945, 3.517, 19.383], [1.273, 1.665, 23.401], [6.851, 6.915, 25.209], [7.565, 2.079, 20.185], [9.386, 3.499, 12.632], [0.888, 5.975, 9.661], [3.817, 8.888, 14.863], [5.037, 5.933, 16.981], [10.194, 10.331, 14.658], [10.438, 1.747, 19.429], [9.568, 8.702, 18.986], [10.742, 2.656, 15.05], [2.468, 3.737, 12.373], [5.485, 4.107, 14.216], [1.148, 5.849, 14.159], [9.938, 6.054, 16.592], [4.452, 0.19, 11.243], [7.0, 7.441, 13.839], [2.604, 3.933, 15.314], [8.814, 2.471, 17.141], [4.99, 1.604, 16.7], [1.462, 10.184, 18.222]]}, "run_times": ["melt and quench of 2 cells with the learned potential PET-MAD, 64 runs (162 atoms): 3,650 to 7,437 s each on 4 vCPUs (AMD EPYC).", "r²SCAN relaxation, 106 runs (162 atoms): 187 to 972 s each on 16 vCPUs (AMD EPYC, Intel Xeon).", "HSE06 single point, 4 runs (162 atoms): 448 to 1,031 s each on 16 vCPUs (AMD EPYC, Intel Xeon).", "r²SCAN relaxation (162 atoms): 435 s on 16 vCPUs (AMD EPYC)."]}